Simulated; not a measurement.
{"formula": "(NH4)2TiF6", "space_group": "P-3m1", "property": "Bader charges", "method": {"name": "r²SCAN+rVV10, with Bader's analysis of the density", "program": "our DFT code", "known_error": "In our tests on over 100 crystals, our DFT code's and VASP's mean charges of an element differed by 0.01 e in the median, and by about 0.3 e at most, in perchlorates, where our DFT code's match a calculation with all the electrons."}, "notes": ["A Bader charge is not an oxidation state: in a salt it's usually smaller, and in an alloy it also counts how the atoms share the space.", "Our own script averages the atoms' charges, and gives any maximum of the density on a bond between two like atoms of a non-metal or metalloid to those atoms.", "The remaining notes are on the crystal's structure and ground state.", "In a crystal of molecules, the gap in r²SCAN+rVV10 was typically 35 to 45% narrower than by G₀W₀ in our tests."], "structure": {"cell": {"a": 5.857, "c": 4.62}, "sites": [["N", "2d", "1/3", "2/3", 0.3023], ["H", "2d", "1/3", "2/3", 0.0811], ["H", "6i", 0.2388, 0.7612, 0.3791], ["Ti", "1a", 0, 0, 0], ["F", "6i", 0.1521, 0.8479, 0.7704]], "relaxed_in": "r²SCAN+rVV10", "starting_structure": "a measured one from the Crystallography Open Database"}, "values": {"mean_charges_e": {"N": -1.13, "H": 0.51, "Ti": 2.53, "F": -0.72}, "mean_basin_volumes_Å3": {"N": 13.8, "H": 2.3, "Ti": 6.4, "F": 14.2}}, "ground_state": {"method": "r²SCAN+rVV10", "program": "our DFT code", "energy_above_hull_meV_per_atom": 0, "magnetic_order": "none"}, "run_times": {"this_property": ["Our DFT code, r²SCAN+rVV10 single point with Bader charges (17 atoms, 384 k-points): 10 s on 4 vCPUs (AMD EPYC)."]}}